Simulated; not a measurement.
{"formula": "LiAlSi", "space_group": "F-43m", "property": "Bader charges", "method": {"name": "r²SCAN, with Bader's analysis of the density", "program": "our DFT code", "known_error": "In our tests on over 100 crystals, our DFT code's and VASP's mean charges of an element differed by 0.01 e in the median, and by about 0.3 e at most, in perchlorates, where our DFT code's match a calculation with all the electrons."}, "notes": ["A Bader charge is not an oxidation state: in a salt it's usually smaller, and in an alloy it also counts how the atoms share the space.", "Our own script averages the atoms' charges, and gives any maximum of the density on a bond between two like atoms of a non-metal or metalloid to those atoms."], "caution": "The crystal's structure or ground state is in some doubt; see the notes after the results.", "values": {"mean_charges_e": {"Li": 0.86, "Al": 1.75, "Si": -2.6}, "mean_basin_volumes_Å3": {"Li": 3.4, "Al": 9.7, "Si": 38.7}}, "structure": {"cell": {"a": 5.918}, "sites": [["Li", "4a", 0, 0, 0], ["Al", "4b", 0.5, 0.5, 0.5], ["Si", "4c", 0.25, 0.25, 0.25]], "relaxed_in": "r²SCAN", "starting_structure": "a measured one from the Crystallography Open Database"}, "ground_state": {"method": "r²SCAN", "program": "our DFT code", "energy_above_hull_meV_per_atom": 0, "magnetic_order": "none"}, "notes_on_the_results": {"notes": ["The remaining notes are on the crystal's structure and ground state.", "In r²SCAN, a gap as narrow as this crystal's is often half the real one, or less."]}, "run_times": {"this_property": ["Our DFT code, r²SCAN single point with Bader charges (3 atoms, 9×9×9 k-mesh): 2 s on 4 vCPUs (AMD EPYC)."]}}